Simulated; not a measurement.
{"formula": "Sr3Mn2UO9", "space_group": "P-3m1", "property": "relaxed structure and formation energy", "method": {"name": "r²SCAN+U (U = 1.7 eV on Mn and 1 eV on uranium)", "program": "dft", "known_error": "On oxides and halides of Ce and uranium in our tests, it missed measured formation enthalpies by 0.04 eV per atom on average."}, "notes": ["A learned potential took the relaxation's first steps, and DFT finished it. No distortion of lower symmetry was looked for, except any that an order of spins or orbitals brings, so the crystal may be unstable against one.", "The values with spin–orbit coupling rest on a further run, with no atom moved and the spins started along c. All the others leave it out.", "The hull is built from a list of measured and predicted phases of these elements, in the same method. Most of those were relaxed by a learned potential and then loosely by DFT, which in a few left the potential's cell as it was.", "The energies of the metals with a U, and of O₂, F₂ and Cl₂, each have a shift that is fitted to measured formation enthalpies.", "A label such as Sr1 counts that element's sites, in the structure's order.", "Our list of phases has no other structure of this formula, so none was compared.", "Uranium has no stable isotope, so this crystal is radioactive.", "The formation energy isn't corrected for spin–orbit coupling.", "r²SCAN+U can choose the wrong magnetic order, or give one to a crystal that really has none."], "caution": "Some of these results are doubtful; see the notes after them.", "values": {"formation_energy_eV_per_atom": -2.912, "energy_above_hull_meV_per_atom": 30, "band_gap_eV": 0.0, "states_at_fermi_level_per_eV_per_atom": 0.017, "unenhanced_sommerfeld_coefficient_mJ_per_K2_per_mol_of_atoms": 0.04, "density_g_per_cm3": 6.32, "volume_Å3_per_atom": 13.21, "magnetic_order": "ferromagnetic", "kind_of_order_is_decided_in_this_method": false, "net_moment_μB_per_formula_unit": 8.0, "band_gap_with_spin_orbit_eV": 0.0, "states_at_fermi_level_with_spin_orbit_per_eV_per_atom": 0.017, "dimensions_of_bonding": 3, "is_polar": false, "nearest_neighbours_Å": {"Mn–O": 1.97, "U–O": 2.06, "Sr–O": 2.63}, "neighbours": {"Sr1": "12 O (6 at 2.83 and 6 at 2.85 Å) [SrO₁₂ cuboctahedron]", "Sr2": "12 O (3 at 2.63, 6 at 2.85 and 3 at 3.19 Å) and 1 Mn at 3.16 Å [SrO₁₂ cuboctahedron]", "Mn": "6 O (3 at 1.97 and 3 at 2.03 Å) [MnO₆ octahedron]", "U": "6 O at 2.06 Å [UO₆ octahedron]", "O1": "2 Mn at 1.97 Å (180° apart) and 4 Sr (2 at 2.63 and 2 at 2.83 Å)", "O2": "1 Mn at 2.03 Å, 1 U at 2.06 Å and 4 Sr (3 at 2.85 and 1 at 3.19 Å)"}, "shortest_distances_of_other_pairs_Å": {"Sr–U": 3.56, "Sr–Sr": 3.86, "Mn–Mn": 3.94}, "lowest_mixture_of_other_formulas": [{"formula": "Sr5U5O18", "space_group": "P-1", "share_of_atoms": 0.373, "formation_energy_eV_per_atom": -3.539, "structure_is_from": "the Materials Project"}, {"formula": "Sr2Mn2O5", "space_group": "Pbam", "share_of_atoms": 0.36, "formation_energy_eV_per_atom": -2.611, "structure_is_from": "the Materials Project"}, {"formula": "SrMnO3", "space_group": "C222_1", "share_of_atoms": 0.267, "formation_energy_eV_per_atom": -2.551, "structure_is_from": "the Materials Project"}], "energy_above_that_mixture_meV_per_atom": 30}, "structure": {"cell": {"a": 5.667, "c": 7.124}, "sites": [["Sr", "1a", 0, 0, 0], ["Sr", "2d", "1/3", "2/3", 0.2887], ["Mn", "2d", "1/3", "2/3", 0.8454], ["U", "1b", 0, 0, 0.5], ["O", "3e", 0.5, 0, 0], ["O", "6i", 0.1679, 0.8321, 0.6745]], "relaxed_in": "r²SCAN+U (U = 1.7 eV on Mn and 1 eV on uranium)", "before_relaxation": {"source": "a calculated one from the Alexandria database", "space_group": "P-3m1", "cell": {"a": 5.736, "c": 7.201}, "sites": [["Sr", "1a", 0, 0, 0], ["Sr", "2d", "1/3", "2/3", 0.2868], ["Mn", "2d", "1/3", "2/3", 0.8437], ["U", "1b", 0, 0, 0.5], ["O", "3e", 0.5, 0, 0], ["O", "6i", 0.1668, 0.8332, 0.6732]]}}, "notes_on_the_results": {"notes": ["The states at the Fermi level are averaged over about 0.1 eV. The mesh of k-points doesn't resolve so few, so they and the Sommerfeld coefficient are only rough.", "Through its 12 O, Sr1 shares faces with 6 Sr, 6 Mn and 2 U, and corners with 12 Sr. Through its 12 O, Sr2 shares faces with 6 Sr, 5 Mn and 3 U, and corners with 12 Sr. Through its 6 O, Mn shares faces with 8 Sr, and corners with 3 Mn (Mn–O–Mn 180°) and 3 U. Through its 6 O, U shares faces with 8 Sr, and corners with 6 Mn.", "The formation energy is relative to fcc Sr (ferromagnetic in r²SCAN, unlike the real metal; the moments lower that metal by about 8 meV per Sr atom), Mn's fitted energy, uranium's fitted energy and O₂'s fitted energy.", "The magnetic order is undecided, since the lowest states are too close to rank with confidence.", "The Mn ions lie on a symmetry axis and, by a rough count from the net moment, may have their d level partly filled, and no run started from a Jahn–Teller distortion that alternates from ion to ion. So r²SCAN+U could have missed a gap that needs such a distortion, or an order of the orbitals or charges.", "Occupations of the d and f shells' natural orbitals, out of 1 for each spin, with U = 1.7 eV on Mn and 1 eV on uranium: Mn, majority 0.99 × 3, 0.75 × 2 and minority 0.18 × 2, 0.07 × 3; U, majority 0.32 × 3, 0.16 × 2, 0.14, 0.00 and minority 0.26 × 2, 0.25, 0.14 × 2, 0.13, 0.00.", "The electrons with a U may settle in several states, and this is the lowest that a search found in this cell.", "It has no gap, as the valence and conduction bands overlap, by at least 0.07 eV.", "With spin–orbit coupling it has no gap, as the valence and conduction bands, of both spins together, overlap by at least 0.04 eV. Without it there is none, as they overlap by at least 0.07 eV. The two overlaps come from different k-points, so a change in them needn't all be the coupling's.", "The crystal comes out as a metal with its U, which suits insulators: a U favours moments, and an order of charges or orbitals that would open a gap can be missed."]}, "run_times": {"relaxation_and_ground_state": ["The learned potential PET-OMat, first guess at the structure, which DFT may not use (15 atoms): 11 s on 4 vCPUs (AMD EPYC).", "r²SCAN+U single point, 14 runs (15 atoms, spin-polarised): from 11 s (36 k-points, light settings) to 2.1 min (144 k-points, light settings) on 4 vCPUs (Intel Xeon), summing to 10 min.", "r²SCAN+U single point, 11 runs (spin-polarised): from 15 s (30 atoms, 72 k-points, light settings) to 3.8 min (60 atoms, 96 k-points, light settings) on 16 vCPUs (Intel Xeon), summing to 11 min.", "r²SCAN+U search for the lowest filling of the orbitals, 2 runs (15 atoms, 18 k-points, spin-polarised, light settings): 12 s to 1.7 min each on 4 vCPUs (Intel Xeon).", "r²SCAN+U relaxation, 4 runs (spin-polarised): from 51 s (15 atoms, 243 k-points, 2 steps) to 12 min (30 atoms, 45 k-points, 20 steps) on 16 vCPUs (Intel Xeon), summing to 18 min.", "r²SCAN+U single point with band energies, 4 runs (15 atoms, 525 k-points, spin-polarised): from 29 s (bands at 6 k-points) to 70 s (bands at 396 k-points) on 16 vCPUs (Intel Xeon), summing to 3.1 min.", "r²SCAN+U single point with density of states (15 atoms, 100 k-points, 800-point k-mesh for the density of states, spin-polarised): 26 s on 16 vCPUs (Intel Xeon).", "r²SCAN+U+SOC single point with density of states (15 atoms, 100 k-points, 800-point k-mesh for the density of states): 2.0 min on 16 vCPUs (Intel Xeon).", "r²SCAN+U+SOC single point with band energies (15 atoms, 100 k-points, bands at 13 k-points): 74 s on 16 vCPUs (Intel Xeon).", "Together these used 10 vCPU-hours."]}}